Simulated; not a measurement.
{"formula": "SrHCl", "space_group": "P4/nmm", "property": "orbital make-up of the electronic states", "method": {"name": "r²SCAN, with Löwdin's projections of the states", "program": "our DFT code", "known_error": "In our tests on 61 crystals, our DFT code and VASP agreed within 0.05 eV on a centre and 1 point on a share nine times in ten, but another choice of orbitals often changes a share by 10 to 60% of itself, and typically moves a centre by 0.1 eV, or by 0.3 for an early metal's d and 0.7 for a metal's p."}, "notes": ["Our DFT code projects the states on free atoms' orbitals, made orthogonal by Löwdin's method, and our own script averages over energy, so counts and shares are approximate.", "A shell's centre is the mean energy of the middle 80% of its filled states, over all its element's atoms, and its marks are the means around their 10% and 90% points. Its count includes its share of the bonds, so a formally empty shell has one too.", "Energies are from the valence-band top, and states are counted down to −12 eV, or −17 for Cl 3p. A shell may have gaps between its marks, so its centre is a mean and needn't be a level. Weight in a distant band can pull a mark far out, and the centre too.", "The shares of the highest filled and the lowest empty state are means over any states that are degenerate with them. Those within 0.3 eV can differ, since a flatter band nearby can outweigh that state.", "The rest of the states lies in shells that aren't named, such as most elements' outer s, or in no orbital, as between the atoms. Most metals' empty p shells aren't projected on, so their neighbours' counts and shares take in part of that weight.", "The empty d shell of Sr is projected on for the shares, and not for the counts.", "The d shell of Sr is wide enough to take in part of the neighbours' states, so its weight in the filled states can be too high.", "The remaining notes are on the crystal's structure and ground state.", "The gap in r²SCAN is typically 20 to 30% too narrow, by our tests."], "values": {"filled_shells": {"H 1s": {"electrons_per_atom": 1.7, "centre_eV": -0.43, "lower_mark_eV": -1.9, "upper_mark_eV": -0.1}, "Cl 3p": {"electrons_per_atom": 5.8, "centre_eV": -2.47, "lower_mark_eV": -3.3, "upper_mark_eV": -1.6}}, "shares_within_0.3_eV_of_the_valence_band_top_percent": {"H 1s": 58, "Sr 4d": 33, "Cl 3p": 7, "the rest": 2}, "shares_within_0.3_eV_of_the_conduction_band_bottom_percent": {"Sr 4d": 93, "Cl 3p": 1, "the rest": 6}, "shares_of_the_highest_filled_state_percent": {"H 1s": 58, "Sr 4d": 40, "Cl 3p": 1}, "shares_of_the_lowest_empty_state_percent": {"Sr 4d": 94, "the rest": 6}}, "structure": {"origin_choice": 2, "cell": {"a": 4.103, "c": 6.979}, "sites": [["Sr", "2c", 0.25, 0.25, 0.202], ["H", "2a", 0.75, 0.25, 0], ["Cl", "2c", 0.25, 0.25, 0.6489]], "relaxed_in": "r²SCAN", "starting_structure": "a measured one from the Crystallography Open Database"}, "ground_state": {"method": "r²SCAN", "program": "our DFT code", "energy_above_hull_meV_per_atom": 0, "magnetic_order": "none"}, "run_times": {"this_property": ["Our DFT code, r²SCAN single point with density of states, 2 runs (6 atoms, 144 k-points, 1,568-point k-mesh for the density of states): 13 s each on 4 vCPUs (AMD EPYC).", "Of these, the runs added for the analysis of the shells (methods run: r²SCAN) used 52 vCPU-seconds.", "Of these, the runs added for the analysis of the band edges (methods run: r²SCAN) used 52 vCPU-seconds.", "A calculation may also rest on runs that weren't added for it."]}}